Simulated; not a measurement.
{"formula": "Ta2O3(TeO3)2", "space_group": "P2_1/c", "property": "point defect", "of": {"defect": "Te on Ta's site", "site": ["Ta", "4e", 0.3671, 0.0042, 0.5986]}, "method": {"name": "DD-RSH-CAM supercell at one k-point, with the atoms held where r²SCAN left them after a search in PBEsol, and corrected for its size", "program": "VASP 6.6.1, with our DFT code for the band gap and the permittivities, and pydefect 0.10.1 for the correction"}, "notes": ["Only the nearest neighbours are listed, so longer bonds may be left out.", "The remaining notes are on the crystal's structure and ground state.", "In a wide-gap oxide of Ti, V, Nb, Ta, Mo or W, the gap in r²SCAN is typically 0 to 15% below the measured edge of absorption, by our tests."], "caution": "Some of these results are doubtful; see the notes after them.", "structure": {"cell": {"a": 7.155, "b": 7.557, "c": 14.731, "beta": 102.78}, "sites": [["Ta", "4e", 0.0538, 0.2011, 0.9329], ["Ta", "4e", 0.3671, 0.0042, 0.5986], ["Te", "4e", 0.1292, 0.6367, 0.8162], ["Te", "4e", 0.461, 0.064, 0.8338], ["O", "2a", 0, 0, 0], ["O", "2d", 0.5, 0, 0.5], ["O", "4e", 0.0946, 0.5923, 0.6886], ["O", "4e", 0.1142, 0.0977, 0.3531], ["O", "4e", 0.1751, 0.6705, 0.0526], ["O", "4e", 0.2076, 0.196, 0.5439], ["O", "4e", 0.2771, 0.0487, 0.7202], ["O", "4e", 0.2845, 0.065, 0.9104], ["O", "4e", 0.3986, 0.657, 0.8327], ["O", "4e", 0.4803, 0.1914, 0.3284]], "relaxed_in": "r²SCAN", "starting_structure": "a measured one from the Crystallography Open Database"}, "values": {"host_band_gap_eV": 5.86, "stable_charges": [1, -1], "transition_levels": [{"charges": "+1/-1", "above_valence_band_eV": 3.65, "below_conduction_band_eV": 2.21}]}, "ground_state": {"method": "r²SCAN", "program": "our DFT code", "energy_above_hull_meV_per_atom": 0, "magnetic_order": "none"}, "notes_on_the_results": {"notes": ["Charges from +1 to −1 were calculated, in a supercell of 104 atoms whose images lie 10.4 Å apart. There, at one mean-value k-point, away from Γ, VASP relaxed 13 defect structures with PBEsol, and then, with r²SCAN, the best at each charge that the defect held. A relaxation stops, often at its first step in the second functional, once it is predicted to gain under 4 meV more in the first or 8 meV in the second, and that gain is counted. One that runs out of steps may have up to 50 meV left. The size correction (after Kumagai and Oba) uses a static permittivity of 20 to 27 by axis. Of two sites it is on the one that is lowest at a charge of +1, by 0.16 eV in PBEsol. Its other charges were started only there, and on another site its levels may differ.", "VASP then ran DD-RSH-CAM on three of the defect's structures and on the perfect cell, with the atoms held. Those are the states that were stable in r²SCAN or might become so, and the hybrid hasn't tested any other charge. The valence-band top is the perfect cell's highest level, moved by r²SCAN's step from its k-point to the true top, and the gap of 5.9 eV is DD-RSH-CAM's by our DFT code. These values leave out spin–orbit coupling, which narrows the ground state's gap by 0.10 eV. DD-RSH-CAM's share of exact exchange falls from 100% at short range to 23% at long range, which is the inverse of the crystal's electronic permittivity, and is half way between at 0.4 Å. Where a band edge is made of d levels whose shell isn't full, DD-RSH-CAM's gap can be far too wide: by 1 to 3 eV in the monoxides from MnO to NiO (Liu et al., 2020, J. Phys.: Condens. Matter 32, 015502). In our tests it is 0.7 eV too wide in TiO₂, whose shell is empty, and in LiCoO₂, whose cobalt has no moment, it is 6.5 eV where HSE06 gives 4.2.", "As the Fermi level rises through the gap, the defect's charge goes from +1 to −1. (+1/−1) lies 3.65 eV above the valence-band top and 2.21 eV below the conduction-band bottom. It takes more than one electron at once (negative U), and there the charge 0 lies 0.69 eV higher.", "Counting from the valence-band top, the study from r²SCAN's energies, in HSE06's gap of 4.7 eV, has (+1/−1) at 2.77 eV. That puts (+1/−1) 1.91 eV below HSE06's conduction-band bottom.", "At a charge of +1, it has 6 O at 1.87 to 1.98 Å, where Ta had 6 O at 1.90 to 2.10 Å. At a charge of −1, it has 4 O at 1.92 to 2.08 Å, where Ta had 6 O at 1.90 to 2.10 Å (of which 2 O are now 2.46 to 2.77 Å away), and one O atom has moved 0.9 Å away from the defect's site.", "At a charge of −1, DD-RSH-CAM leaves a force of 0.9 eV/Å, net of any in the perfect cell, on an atom, so that state might gain up to some tenths of an eV by relaxing."], "on_the_method": {"known_error": "This sort of defect wasn't checked systematically, but donors' levels deeper than 0.1 eV were 0.4 eV from measured ones on average, and anion vacancies' 0.2 eV."}}, "run_times": {"this_property": ["Our DFT code, r²SCAN DFPT permittivity and Born charges with their ground state (52 atoms, 18 k-points, further k-points of its own for the field's response): 6 s on one H100 GPU.", "Our DFT code, RPA@r²SCAN dielectric matrix at one q-point with its ground state (52 atoms, 2 k-points, 3,240 empty bands, 100 eV screening cutoff): 9.8 min on 16 vCPUs (Intel Xeon).", "Our DFT code, DD-RSH-CAM single point (52 atoms, 8 k-points): 5.1 min on 32 vCPUs (Intel Xeon).", "Our DFT code, DD-RSH-CAM's screened stand-in single point with band energies (52 atoms, 8 k-points, bands at 2 k-points): 5.0 min on 32 vCPUs (Intel Xeon).", "Our DFT code, r²SCAN single point (52 atoms, 18 k-points): 15 s on 16 vCPUs (Intel Xeon).", "Our DFT code, HSE06 single point with band energies (52 atoms, 8 k-points, bands at 2 k-points): 2.1 min on 32 vCPUs (AMD EPYC).", "Our DFT code, r²SCAN single point with band energies (52 atoms, 24 k-points, bands at 4 k-points): 11 s on 16 vCPUs (AMD EPYC).", "Our DFT code, r²SCAN DFPT Γ-point phonons, permittivity and Born charges with their ground state (52 atoms, 18 k-points, further k-points of its own for the field's response): 2.8 min on 16 vCPUs (AMD EPYC).", "pydefect, finite-size charge corrections, 14 runs: 1 to 3 s each on 4 vCPUs (AMD EPYC), summing to 27 s.", "Its runs, timed or not, include those on the perfect crystal, and the semilocal search for the defect's structures."]}}